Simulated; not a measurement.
{"formula": "CuAlO2", "space_group": "R-3m", "property": "the electronic and static permittivities, Born charges and optical vibrations at Γ", "method": {"name": "the dielectric response, starting from the crystal as relaxed in revPBE", "program": "our DFT code", "run_in": "revPBE", "as_run": ["Our DFT code calculated the response to a field and the vibrations at Γ by perturbation theory in revPBE, for the relaxed crystal. The k-mesh may be coarse for the vibrations. It wasn't refined further, since a small error in their forces would change the static permittivity by under 4%."], "by_quantity": ["birefringence: revPBE, of the electrons alone, at long wavelengths; in size", "refractive index: revPBE, of the electrons alone, at long wavelengths"], "in_general": "Perturbation theory gives the electronic permittivity and, except in most magnets, the Born charges. Where it can't take the ground state's functional, another stands in. Harmonic vibrations give the ions' part. Against measurements, r²SCAN's electronic permittivity was typically 5% off (HSE06's 2%), at worst 31% high or 66% low, and the top frequency 3%. Across 120 crystals, r²SCAN's static permittivity was typically 4% off below 20, and 21% above. Our DFT code gives the electrons' response and force constants. A repeat uses VASP. Our own scripts take slopes where runs give only forces or Berry phases, impose symmetry and sum rules, find the modes, and apply Gonze and Lee's formulas."}, "notes": ["Our DFT code calculated the response to a field and the vibrations at Γ by perturbation theory in revPBE, for the relaxed crystal. The k-mesh may be coarse for the vibrations. It wasn't refined further, since a small error in their forces would change the static permittivity by under 4%."], "values": {"electronic_permittivity": 5.53, "static_permittivity": 9.8, "refractive_index": 2.352, "birefringence": 0.303, "lowest_optical_vibration_at_Γ_in_cm⁻¹": 150, "highest_vibration_at_Γ_without_the_longitudinal_shift_in_cm⁻¹": 715, "highest_vibration_at_Γ_with_the_longitudinal_shift_in_cm⁻¹": 818}, "structure": {"cell": {"a": 2.903, "c": 17.205}, "sites": [["Cu", "3a", 0, 0, 0], ["Al", "3b", 0, 0, 0.5], ["O", "6c", 0, 0, 0.1101]], "relaxed_in": "revPBE", "starting_structure": "a calculated one from the Materials Project"}, "notes_on_the_results": {"notes": ["Electronic permittivity ε∞, with the ions held: 5.99 in the plane of a and b and 4.60 along c, with a mean of 5.53. Well below the gap and above the vibrations, the mean gives a refractive index of 2.352, and the birefringence is 0.303, with the lower index for a field along c.", "Born charges in e, as means over directions: Cu +1.06 (principal values +0.80, +0.80 and +1.58), Al +3.06, O −2.06.", "Static permittivity, with the ions free and the cell held: 10.9 in the plane of a and b and 7.44 along c, with a mean of 9.76. Of the 4.23 that the ions add to the mean, 3.13 comes from the vibration at 461 cm⁻¹ (kinetic energy 52% O and 48% Al) and 0.94 from that at 644 cm⁻¹ (61% O and 37% Al). The lowest vibration that adds 0.1 or more is at 150 cm⁻¹ (48% Cu, 30% Al and 22% O), and adds 0.16. The polar vibrations' mean frequency, weighted by what each adds and taken over inverse squares, is 419 cm⁻¹.", "Optical vibrations at Γ, without the longitudinal shift, in cm⁻¹: 150* (×2), 394 (×2), 429*, 461* (×2), 644*, 715. Those marked * are infrared-active. The lowest one's kinetic energy is 48% Cu, 30% Al and 22% O, and the highest one's 100% O. With the field that a long polar wave brings, the highest frequency in any direction is 818 cm⁻¹, and that vibration's kinetic energy is 62% O and 34% Al."]}, "run_times": {"this_calculation": ["Our DFT code, revPBE DFPT Γ-point phonons, permittivity and Born charges with their ground state (4 atoms, 432 k-points, 432-point k-mesh for the density and further k-points of its own for the field's response): 16 s on 4 vCPUs (AMD EPYC)."]}}